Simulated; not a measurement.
{"title": "Selective deposition: H₂ [hydrogen] on what MoOF₄ [tetrafluorooxomolybdenum] leaves on amorphous SiO₂ with 4.1 OH per nm²", "notation": "A star marks what is bound to the surface. Where an atom is called the face's, it may be the fragment's.", "series": [{"series": "Selective deposition: H₂ [hydrogen] on what MoOF₄ [tetrafluorooxomolybdenum] leaves on each surface", "what_changes": "the surface"}, {"series": "Selective deposition: H₂ [hydrogen] on what each precursor leaves on amorphous SiO₂ with 4.1 OH per nm²", "what_changes": "the precursor"}, {"series": "Selective deposition: each co-reactant on what MoOF₄ [tetrafluorooxomolybdenum] leaves on amorphous SiO₂ with 4.1 OH per nm²", "what_changes": "the co-reactant"}], "method": {"slab": "The slab was cut from a glass that the learned potential PET-MAD-S 1.6 quenched from the melt, and that r²SCAN+rVV10 relaxed to zero stress. Its lower part is held, and the cut bonds there are capped with H or OH. That potential chose which silanols to condense, and annealed the top, and r²SCAN+rVV10 then chose among several forms. It carries the product of the fastest first reaction that was found, O–H* + MoOF₄ → O–MoOF₃* + HF. For this record DFT relaxed all but the 34 held atoms of the slab's 105 (MoSi₂₉H₁₁O₆₁F₃), in a periodic cell of 12.05 by 12.04 Å at 91° (1.45 nm²) that is 27.5 Å high.", "dft": "Plane-wave PAW DFT, with a cutoff of 570 eV (around which the plane waves fade out), the Γ point alone, Gaussian smearing of 0.01 eV and a dipole correction. Each gas is one molecule in a box, at the same cutoff. Structures were converged on r²SCAN+rVV10's own forces, to 0.03 eV/Å unless a doubt says otherwise, by our optimiser, in which a learned potential only chooses the next point. Each energy is then a single point with a search for lower electronic states, magnetic ones included. The values in HSE06-D3(BJ), optB88-vdW, rev-vdW-DF2 and ωB97M-V are such single points on r²SCAN+rVV10's structures, and not those methods' own minima or saddles.", "search_for_poses": "The bound state is the lowest unreacted one that the searches for reactions met, so only places near the reacting sites were tried.", "search_for_reactions": "The sorts of reaction were chosen by rule, from the molecule's groups and the face's sites. Each was searched with the potential PET-MAD (PET-MAD-S 1.6, learned from r²SCAN without spin), with D3(BJ) added, from many docked starts at a few sites of each kind, by climbing from half-made bonds and by driving them. A second search with a learned potential proposed further paths. DFT followed the likeliest paths of the likeliest sorts, going by their tops and by how firmly their products are held. A product is its own path's, and a lower one may lie at another site. A saddle has a negative curvature in DFT, and was followed down on both sides. No barrier was searched for between the gas, the bound state and a path's own start. A lower path, or another reaction altogether, may exist.", "warnings": "The optimiser's points go through the program's interface for dynamics, which can warn of a trajectory's energy whenever the search jumps to an unrelated structure. A real change of electronic state at a given structure shows against its single point, and is then listed as a doubt.", "states": "All of these are r²SCAN+rVV10's, unless a key names another method. An atom's number is its place in the cell, and a bonded neighbour is any atom within about 1.3 times the sum of the covalent radii, which at a saddle can be a mere contact. Energies count from the surface before the step, with any arriving gas far away. An imaginary wavenumber is from DFT's curvature along a direction that the optimiser's model gave, so its size is a lower limit. A slab's gap and edges are those of the whole thin slab at its k-points, surface states and underside included, so they aren't the material's own. Where a molecule has no bound empty level, its LUMO is a state of its box. The dipole is the whole cell's, and is positive where its positive end is on top. Lists of vibrations hold the other atoms still, and so can give a smaller imaginary one. Positions are those of the molecule and the atoms that hold it, with the vacuum along +z."}, "known_errors": ["This method's transition states missed our check against measurements: r²SCAN+rVV10 put 18 of 19, mostly of small molecules on silicon and metals, lower against the gas than experiments do, and was off by 0.38 eV on average (76% of their mean size, or 3.7 decades in a rate at 250 °C), and rev-vdW-DF2 by 0.30 eV (59%). A second check judged r²SCAN+rVV10's mean errors by pass marks that we fixed beforehand. Its measurements are mostly of small molecules, and its desorptions mostly of weakly bound ones, near 200 K. The 55 free-energy barriers to desorption from metals were 22% off, mostly too high, which passes, but is no better than guessing one value for all (rev-vdW-DF2 was 30% off, mostly too low, and misses). Without Au and Ag r²SCAN+rVV10's error is 32%, which would miss. The 31 on bare oxides and graphite were 18% off, which passes (rev-vdW-DF2 was 29% off, and misses). The 20 prefactors of desorption were 1.5 decades off, mostly too high, which only just passes, but is no better than guessing one value for all. The 16 free-energy barriers to a first reaction on metals were 26% off, mostly too low, which misses (rev-vdW-DF2 was 26% off, mostly too low, and misses). The 14 free-energy barriers to a layer's decomposition on metals were 51% off, mostly too high, which misses, and is no better than guessing one value for all (rev-vdW-DF2 was 50% off, and misses). The worst was four times too high, in a perfect layer that left its fragments no free site, and 3 more layers gave no value. The 10 chances that a precursor reacts at a collision were 4.2 decades off, too high in 8, which misses, and is no better than guessing one value for all (rev-vdW-DF2 was 4.0 decades off, too high in 8, and misses). About half of those references are our estimates from the dose that saturates a face, whereas the calculation is for its best site. The 12 chances that H₂ or CH₄ reacts at a collision with a metal were 1.6 decades off, too high in 12, which passes (rev-vdW-DF2 was 1.0 decades off, too high in 10, and passes). The 43 full layers' densities were 27% off, which misses. On metals the outcome was right for 42 of 43 molecules that react on heating, and 18 of 27 that leave whole, which misses. Another 5 of its slowest cases hadn't ended. No rate was checked for a precursor of Mo, Ru or Hf, on a native oxide, or for any precursor on a layer.", "In r²SCAN+rVV10, 39 bound states moved by 0.02 eV on average (1% of the binding), and by 0.2 eV at most. The tops of 34 fastest reactions moved by 0.11 eV (11% of the barrier): four were lower by 0.1 to 0.5 eV, and three were higher, the worst by 0.8 and 1.2 eV. Once a slower reaction's top fell by 0.5 eV, which made it the fastest. Both searches share their potentials and their rules for sites, so they can miss the same path.", "Outside the rates, energies are electronic ones, extrapolated to no smearing, with no zero-point, thermal or entropy terms and no spin–orbit coupling. They hold for this slab and coverage, and the slab's size wasn't varied for this case.", "The face is one ideal slab, without steps, defects or impurities other than any that its description names, and it carries one such molecule in each cell.", "These are calculated steps on ideal slabs, and no forecast of whether or where a film grows, even where the methods agree. A rule that we built on such steps called 22 of 50 published cases of selective deposition rightly (44%), where always saying “no selectivity” gets 25.", "The SiO₂ slab isn't in its lowest form. The values here count from the slab as it was prepared, unless they say otherwise."], "binding": {"value": {"quantity": "adsorption energy, which is negative where it binds. With its sign turned it's the barrier to desorption, if none lies in the way of adsorption", "eV": {"r²SCAN+rVV10": -0.09, "HSE06-D3(BJ)": -0.12, "optB88-vdW": -0.15, "rev-vdW-DF2": -0.11, "ωB97M-V": -0.11}, "agreement": "The slab's 5 methods with dispersion agree on the sign, and span 0.06 eV, about a value near zero."}, "held_by": "no bond or hydrogen bond, going by distances", "shortest_distances_Å": {"its H to the face's Si": 3.41}, "states": {"the surface alone": {"bonded_neighbours_Å": {"O38": "Si34 1.63, Si45 1.64", "Si72": "O94 1.59, O70 1.61, O60 1.64, O96 1.65"}, "bader_charges_e": {"O38": -1.68, "Si72": 3.35}, "gap_eV": {"r²SCAN+rVV10": 3.05, "HSE06-D3(BJ)": 4.3}, "band_edges_from_the_vacuum_eV": {"r²SCAN+rVV10": {"highest_filled": -8.7, "lowest_empty": -5.65}, "HSE06-D3(BJ)": {"highest_filled": -9.63, "lowest_empty": -5.32}}, "dipole_e_Å": -0.95}, "the free molecule": {"bonded_neighbours_Å": {"H106": "H107 0.74", "H107": "H106 0.74"}, "bader_charges_e": {"H106": 0.0, "H107": 0.0}, "homo_lumo_gap_eV": {"r²SCAN+rVV10": 10.91, "HSE06-D3(BJ)": 11.49}}, "the bound molecule": {"bonded_neighbours_Å": {"O38": "Si34 1.63, Si45 1.64", "Si72": "O94 1.60, O70 1.61, O60 1.63, O96 1.65", "H106": "H107 0.74", "H107": "H106 0.74"}, "bader_charges_e": {"O38": -1.68, "Si72": 3.35, "H106": 0.0, "H107": 0.01, "sum over the atoms from the gas": 0.0}, "gap_eV": {"r²SCAN+rVV10": 3.05, "HSE06-D3(BJ)": 4.31}, "dipole_e_Å": -0.95}}, "vibrations": {"method": "r²SCAN+rVV10, harmonic, with imaginary wavenumbers written as negative", "moving_atoms": "H2", "zero_point_energy_less_the_reactants_eV": 0.04, "wavenumbers_per_cm": [4385, 241, 171, 139, 107, 60]}, "positions_Å": "Si34 2.84 7.02 10.57; O38 4.15 7.01 11.55; Si45 4.95 8.39 11.91; O60 7.96 6.06 13.10; O70 9.72 6.85 14.92; Si72 8.20 6.36 14.69; O94 7.15 7.35 15.36; O96 7.97 4.85 15.31; H106 4.84 5.17 13.75; H107 4.99 5.23 14.48"}, "reactions": [{"sort": "transfer of its hydrogen to the fragment's F", "equation": "MoOF₃* + H₂ → MoHOF₂* + HF", "reacting_bonds": {"where_the_path's_search_began": "at the grafted Mo, with the molecule's hydrogen going straight to the F", "bonds_to_form": ["H107–F104", "Mo101–H106"], "bonds_to_break": ["H106–H107"], "bonds_free_to_break_or_stay": ["Mo101–F104"]}, "outcome": "One saddle was found on the path.", "values": [{"quantity": "barrier, from the bound molecule to the highest saddle", "eV": {"r²SCAN+rVV10": 1.71, "HSE06-D3(BJ)": 1.79, "optB88-vdW": 1.83, "rev-vdW-DF2": 1.74, "ωB97M-V": 1.84}, "agreement": "The slab's 5 methods with dispersion span 0.13 eV, or 8% of r²SCAN+rVV10's value."}, {"quantity": "energy of the highest saddle, from the reactants apart", "eV": {"r²SCAN+rVV10": 1.61, "HSE06-D3(BJ)": 1.67, "optB88-vdW": 1.68, "rev-vdW-DF2": 1.63, "ωB97M-V": 1.73}, "agreement": "The slab's 5 methods with dispersion agree on the sign, and span 0.12 eV, or 7% of r²SCAN+rVV10's value."}, {"quantity": "reaction energy with all the products on the surface, from the reactants apart", "eV": {"r²SCAN+rVV10": 1.19, "HSE06-D3(BJ)": 1.07, "optB88-vdW": 1.29, "rev-vdW-DF2": 1.24, "ωB97M-V": 0.99}, "agreement": "The slab's 5 methods with dispersion agree on the sign, and span 0.30 eV, or 25% of r²SCAN+rVV10's value."}, {"quantity": "reaction energy with the by-product in the gas, from the reactants apart", "eV": {"r²SCAN+rVV10": 1.4, "HSE06-D3(BJ)": 1.09, "optB88-vdW": 1.38, "rev-vdW-DF2": 1.32, "ωB97M-V": 1.11}, "agreement": "The slab's 5 methods with dispersion agree on the sign, and span 0.31 eV, or 22% of r²SCAN+rVV10's value."}, {"quantity": "desorption energy of the by-product, which includes the surface's relaxation afterwards, with no barrier searched for", "eV": {"r²SCAN+rVV10": 0.21, "HSE06-D3(BJ)": 0.02, "optB88-vdW": 0.09, "rev-vdW-DF2": 0.08, "ωB97M-V": 0.12}, "agreement": "The slab's 5 methods with dispersion agree on the sign, and span 0.19 eV, or 90% of r²SCAN+rVV10's value."}], "notes": ["HSE06-D3(BJ)'s values are less sure, since the program warned of the path's end (dispersion reference change)."], "states": [{"state": "the path's start", "is": "a minimum", "energy_eV": -0.01, "lengths_Å": {"H107–F104": 2.85, "Mo101–H106": 3.78, "H106–H107": 0.74, "Mo101–F104": 1.84}}, {"state": "the saddle", "is": "a saddle", "energy_eV": 1.61, "lengths_Å": {"H107–F104": 1.21, "Mo101–H106": 1.88, "H106–H107": 0.94, "Mo101–F104": 2.15}, "angles_deg": {"H106–H107–F104": 148, "Mo101–F104–H107": 67, "H107–H106–Mo101": 84, "F104–Mo101–H106": 61}, "imaginary_wavenumber_per_cm": 688, "bonded_neighbours_Å": {"Mo101": "O102 1.65, O97 1.88, O96 2.26, H106 1.88, H107 2.01, F103 1.91, F105 1.92, F104 2.15", "F104": "H107 1.21, Mo101 2.15", "H106": "H107 0.94, Mo101 1.88", "H107": "H106 0.94, F104 1.21, Mo101 2.01"}, "bader_charges_e": {"Mo101": 2.86, "F104": -0.64, "H106": -0.25, "H107": 0.44}, "gap_eV": {"r²SCAN+rVV10": 3.71, "HSE06-D3(BJ)": 4.93}, "dipole_e_Å": -0.8}, {"state": "the path's end", "is": "a minimum", "energy_eV": 1.19, "lengths_Å": {"H107–F104": 0.96, "Mo101–H106": 1.67, "H106–H107": 2.05, "Mo101–F104": 2.42}, "bonded_neighbours_Å": {"Mo101": "O102 1.65, O97 1.92, O96 2.30, H106 1.67, F103 1.90, F105 1.98, F104 2.42", "F104": "H107 0.96, Mo101 2.42", "H106": "Mo101 1.67", "H107": "F104 0.96"}, "bader_charges_e": {"Mo101": 2.68, "F104": -0.74, "H106": -0.18, "H107": 0.75}, "gap_eV": {"r²SCAN+rVV10": 3.63, "HSE06-D3(BJ)": 4.86}, "dipole_e_Å": -1.02}, {"state": "the surface after the step", "is": "a minimum", "lengths_Å": {"Mo101–H106": 1.7}, "bonded_neighbours_Å": {"Mo101": "O102 1.66, O97 1.86, O96 2.36, H106 1.70, F105 1.85, F103 1.96", "H106": "Mo101 1.70"}, "bader_charges_e": {"Mo101": 2.73, "H106": -0.26}, "gap_eV": {"r²SCAN+rVV10": 2.98, "HSE06-D3(BJ)": 4.17}, "band_edges_from_the_vacuum_eV": {"r²SCAN+rVV10": {"highest_filled": -8.63, "lowest_empty": -5.65}, "HSE06-D3(BJ)": {"highest_filled": -9.41, "lowest_empty": -5.24}}, "dipole_e_Å": -0.96}, {"state": "the leaving gas", "is": "a molecule of HF", "lengths_Å": {"H107–F104": 0.92}, "bonded_neighbours_Å": {"F104": "H107 0.92", "H107": "F104 0.92"}, "bader_charges_e": {"F104": -0.72, "H107": 0.72}, "homo_lumo_gap_eV": {"r²SCAN+rVV10": 9.74, "HSE06-D3(BJ)": 10.74}}], "vibrations_at_its_top": {"method": "r²SCAN+rVV10, harmonic, with imaginary wavenumbers written as negative", "moving_atoms": "H2F2Mo", "zero_point_energy_less_the_reactants_eV": 0.12, "wavenumbers_per_cm": [2165, 1733, 1150, 1053, 580, 563, 506, 441, 346, 281, 242, 190, 152, 133, -678]}, "positions_Å": {"the saddle": "Mo101 8.10 3.87 17.34; F104 5.99 4.30 17.19; H106 7.47 5.55 17.91; H107 6.63 5.21 17.66", "the surface after the step": "O96 8.21 4.77 15.24; O97 7.39 2.48 16.28; Mo101 8.16 3.77 17.38; O102 7.87 3.18 18.90; F103 9.93 3.26 16.69; F105 8.91 5.43 17.74; H106 6.73 4.67 17.23"}}, {"sort": "transfer of its hydrogen to the fragment's O", "equation": "MoOF₃* + H₂ → MoHF₃(OH)*", "reacting_bonds": {"where_the_path's_search_began": "at the grafted Mo, with the molecule's hydrogen going straight to the O", "bonds_to_form": ["H107–O102", "Mo101–H106"], "bonds_to_break": ["H106–H107"]}, "outcome": "One saddle was found on the path.", "values": [{"quantity": "barrier, from the bound molecule to the highest saddle", "eV": {"r²SCAN+rVV10": 2.28, "HSE06-D3(BJ)": 2.45, "optB88-vdW": 2.43, "rev-vdW-DF2": 2.32, "ωB97M-V": 2.57}, "agreement": "The slab's 5 methods with dispersion span 0.29 eV, or 13% of r²SCAN+rVV10's value."}, {"quantity": "energy of the highest saddle, from the reactants apart", "eV": {"r²SCAN+rVV10": 2.19, "HSE06-D3(BJ)": 2.33, "optB88-vdW": 2.27, "rev-vdW-DF2": 2.21, "ωB97M-V": 2.46}, "agreement": "The slab's 5 methods with dispersion agree on the sign, and span 0.27 eV, or 12% of r²SCAN+rVV10's value."}, {"quantity": "reaction energy with all the products on the surface, from the reactants apart", "eV": {"r²SCAN+rVV10": 1.19, "HSE06-D3(BJ)": 1.21, "optB88-vdW": 1.29, "rev-vdW-DF2": 1.27, "ωB97M-V": 1.18}, "agreement": "The slab's 5 methods with dispersion agree on the sign, and span 0.11 eV, or 9% of r²SCAN+rVV10's value."}], "states": [{"state": "the saddle", "is": "a saddle", "energy_eV": 2.19, "lengths_Å": {"H107–O102": 1.23, "Mo101–H106": 1.84, "H106–H107": 1.04}, "angles_deg": {"H106–H107–O102": 139, "H107–H106–Mo101": 75}, "imaginary_wavenumber_per_cm": 1623, "bonded_neighbours_Å": {"Mo101": "O102 1.79, O97 1.88, O96 2.26, H106 1.84, H107 1.86, F104 1.85, F105 1.87, F103 1.97", "O102": "H107 1.23, Mo101 1.79", "H106": "Mo101 1.84", "H107": "O102 1.23, Mo101 1.86"}, "bader_charges_e": {"Mo101": 2.92, "O102": -0.83, "H106": -0.23, "H107": 0.41, "sum over the atoms from the gas": 0.18}, "gap_eV": {"r²SCAN+rVV10": 2.91, "HSE06-D3(BJ)": 3.98}, "dipole_e_Å": -0.75}, {"state": "the path's end", "is": "a minimum", "energy_eV": 1.19, "lengths_Å": {"H107–O102": 0.96, "Mo101–H106": 1.65, "H106–H107": 1.97}, "bonded_neighbours_Å": {"Mo101": "H106 1.65, F105 1.86, F104 1.86, F103 1.98, O97 1.86, O102 1.89, O96 2.27", "O102": "H107 0.96, Mo101 1.89", "H106": "Mo101 1.65", "H107": "O102 0.96"}, "bader_charges_e": {"Mo101": 2.83, "O102": -1.01, "H106": -0.16, "H107": 0.61, "sum over the atoms from the gas": 0.44}, "gap_eV": {"r²SCAN+rVV10": 2.82, "HSE06-D3(BJ)": 4.03}, "dipole_e_Å": -0.54}]}], "rates": {"about": "Rates are by transition-state theory, from each named method's energies on r²SCAN+rVV10's structures, with a value for each temperature. The spread is the range of the methods' logarithms. rev-vdW-DF2 and optB88-vdW are close kin, so their agreement shows little. Gases are ideal, with their translation, rigid rotation, symmetry number and spin. Calculated vibrations are r²SCAN+rVV10's harmonic ones, of the whole molecule and of the surface's light atoms that it engages. A small imaginary one counts as real, and any under 50 cm⁻¹ is raised to that. Estimated vibrations come from a rule of ours, which turns a gas's rigid motions into soft vibrations and is fitted to calculated ones, so their prefactors are only typical ones. On 919 calculated states, most of them outside that fit, it misses the free energy's thermal part by 12% on average (about 13-fold in a rate at 280 °C), and by far more with bulky ligands, so it's shifted to match a like calculated state where there is one. Where H₂ meets a precursor's fragment, the estimate for a top or an added product is instead the median of the like calculated ones, which misses those by 7% on average. Every site is taken to cover 0.2 nm², to match the calculated one, to ignore its neighbours and to trap each molecule that strikes it while it's empty. Desorption follows from that by detailed balance. “At once” marks a constant over kT/h, about 10¹³ s⁻¹, where this theory fails and no spread is given. A reaction's rate is how fast an unreacted site is converted for good, if that were its only reaction. A product can fall back until its by-product leaves, or until a further step uses it up, which is assumed to take a second. Only the time that a site spends unreacted is counted, so a rate can exceed that step's. The rate includes the wait for a molecule, so it can't exceed the collisions, and methods that all reach that limit may still differ on the barrier. Tunnelling, other conformers and a weakly bound molecule's free gliding are left out, so the spread isn't the whole error. These are single steps on an ideal face, and not rates of growth.", "celsius": [150, 250, 350, 450], "log10_collisions_with_a_site_per_second": [5.3, 5.2, 5.2, 5.1], "the_whole_molecule": {"vibrations": "calculated", "entropy_of_adsorption_J_per_mol_K_at_250_C_and_1_bar": -62, "desorption": {"log10_prefactor_per_second_at_250_C": 12.2, "arrhenius_activation_energy_eV_at_250_C": {"r²SCAN+rVV10": 0.0, "rev-vdW-DF2": 0.02, "optB88-vdW": 0.06, "HSE06-D3(BJ)": 0.03, "ωB97M-V": 0.02}, "log10_rate_constant_per_second": {"r²SCAN+rVV10": [12.2, 12.2, 12.2, 12.2], "rev-vdW-DF2": [12.0, 12.1, 12.1, 12.1], "optB88-vdW": [11.5, 11.6, 11.7, 11.8], "HSE06-D3(BJ)": [11.9, 11.9, 12.0, 12.0], "ωB97M-V": [12.0, 12.0, 12.1, 12.0], "spread": [0.7, 0.6, 0.5, 0.4]}}, "log10_share_of_sites_taken_if_it_did_not_react": {"r²SCAN+rVV10": [-6.9, -7.0, -7.0, -7.0], "rev-vdW-DF2": [-6.7, -6.8, -6.9, -6.9], "optB88-vdW": [-6.2, -6.4, -6.5, -6.6], "HSE06-D3(BJ)": [-6.6, -6.7, -6.8, -6.8], "ωB97M-V": [-6.7, -6.8, -6.9, -6.9], "spread": [0.7, 0.6, 0.5, 0.4]}}, "reactions": [{"equation": "MoOF₃* + H₂ → MoHOF₂* + HF", "vibrations": "calculated", "over_its_transition_state_from_the_bound_molecule": {"log10_prefactor_per_second_at_250_C": 9.6, "arrhenius_activation_energy_eV_at_250_C": {"r²SCAN+rVV10": 1.69, "rev-vdW-DF2": 1.72, "optB88-vdW": 1.82, "HSE06-D3(BJ)": 1.78, "ωB97M-V": 1.82}, "log10_rate_constant_per_second": {"r²SCAN+rVV10": [-10.5, -6.6, -4.0, -2.2], "rev-vdW-DF2": [-10.9, -6.9, -4.3, -2.4], "optB88-vdW": [-12.0, -7.9, -5.1, -3.1], "HSE06-D3(BJ)": [-11.5, -7.5, -4.7, -2.8], "ωB97M-V": [-12.1, -7.9, -5.1, -3.1], "spread": [1.6, 1.3, 1.1, 0.9]}}, "log10_reverse_rate_constant_per_second": {"r²SCAN+rVV10": [8.9, 9.7, 10.2, 10.6], "rev-vdW-DF2": [9.4, 10.1, 10.5, 10.8], "optB88-vdW": [9.3, 10.5, 10.8], "HSE06-D3(BJ)": [6.9, 8.0, 8.8, 9.3], "ωB97M-V": [5.2, 6.7, 7.6, 8.4]}, "desorption_of_its_by_product": "at once", "log10_chance_that_a_colliding_molecule_reacts_before_it_leaves": {"r²SCAN+rVV10": [-22.7, -18.9, -16.2, -14.3], "rev-vdW-DF2": [-22.9, -19.0, -16.4, -14.4], "optB88-vdW": [-23.5, -19.5, -16.8, -14.8], "HSE06-D3(BJ)": [-23.4, -19.4, -16.7, -14.8], "ωB97M-V": [-24.1, -20.0, -17.2, -15.2], "spread": [1.4, 1.1, 1.0, 0.9]}, "log10_rate_per_site_per_second_if_it_were_the_only_reaction": {"r²SCAN+rVV10": [-17.4, -13.6, -11.1, -9.2], "rev-vdW-DF2": [-17.6, -13.8, -11.2, -9.3], "optB88-vdW": [-18.2, -14.3, -11.6, -9.7], "HSE06-D3(BJ)": [-18.1, -14.2, -11.5, -9.6], "ωB97M-V": [-18.8, -14.8, -12.0]}}, {"equation": "MoOF₃* + H₂ → MoHF₃(OH)*", "note": "By r²SCAN+rVV10 at 150 °C its product mostly falls back, so its rate rests on the assumed further step, and would be higher if that is quicker.", "vibrations": "calculated and estimated", "over_its_transition_state_from_the_bound_molecule": {"log10_prefactor_per_second_at_250_C": 9.8, "log10_rate_constant_per_second": {"r²SCAN+rVV10": [-17.1, -11.9, -8.4, -5.9], "rev-vdW-DF2": [-17.6, -12.3, -8.8, -6.2], "optB88-vdW": [-18.8, -13.4, -9.6, -7.0], "HSE06-D3(BJ)": [-19.1, -13.6, -9.8, -7.1], "ωB97M-V": [-20.5, -14.7, -10.8, -7.9], "spread": [3.4, 2.8, 2.4, 2.0]}}, "log10_rate_per_site_per_second_if_it_were_the_only_reaction": {"r²SCAN+rVV10": [-26.5, -23.5, -21.4, -19.9], "rev-vdW-DF2": [-27.5, -24.2, -22.1, -20.5], "optB88-vdW": [-27.7, -24.4, -22.2, -20.6], "HSE06-D3(BJ)": [-26.7, -23.6, -21.5, -20.0], "ωB97M-V": [-27.3, -23.3, -21.3, -19.8], "spread": [1.2, 1.1, 0.9, 0.8]}}]}, "run_times": ["r²SCAN+rVV10 relaxation, with the learned potential PET-MAD choosing the steps, 8 runs (105 to 107 atoms): 40 to 101 s each on 16 vCPUs (AMD EPYC, Intel Xeon).", "r²SCAN+rVV10 single point, with a search for lower electronic states, 14 runs (105 to 107 atoms): 64 to 349 s each on 16 vCPUs (AMD EPYC, Intel Xeon).", "r²SCAN+rVV10 relaxation of a molecule in the DFT code, with the learned potential PET-MAD choosing the steps, 2 runs (2 atoms): 11 to 40 s each on 8 vCPUs (AMD EPYC, Intel Xeon).", "r²SCAN+rVV10 single point of a molecule in the DFT code, with a search for lower electronic states, 2 runs (2 atoms): 12 to 14 s each on 8 vCPUs (AMD EPYC).", "search for the step's paths with the learned potential PET-MAD and D3(BJ), 2 runs (107 atoms): 937 to 1,010 s each on 16 vCPUs (AMD EPYC).", "first guesses at the step's saddles with the learned potential PET-MAD and D3(BJ), 2 runs (107 atoms): 250 to 263 s each on 16 vCPUs (AMD EPYC).", "searches for saddles and their ends with a learned potential, and not DFT, 6 runs (107 atoms): 11 to 61 s each on one shared H100.", "turning groups about their bonds, with no energies, 2 runs: 1 to 2 s each on 4 vCPUs (AMD EPYC).", "checks of the proposed structures with the learned potential PET-MAD and D3(BJ), 2 runs (107 atoms): 113 to 124 s each on 8 vCPUs (AMD EPYC).", "r²SCAN+rVV10 search for saddles and their ends in the DFT code, with the learned potential PET-MAD choosing the steps, 2 runs (107 atoms): 351 to 1,398 s each on 32 vCPUs (AMD EPYC, Intel Xeon).", "anneals by molecular dynamics, and relaxations with a learned potential, and not DFT, 2 runs (105 to 107 atoms): 20 to 50 s each on one shared H100.", "rev-vdW-DF2 single point of a molecule in the DFT code, with a search for lower electronic states, 2 runs (2 atoms): 11 to 12 s each on 8 vCPUs (AMD EPYC).", "optB88-vdW single point of a molecule in the DFT code, with a search for lower electronic states, 2 runs (2 atoms): 9 to 14 s each on 8 vCPUs (AMD EPYC).", "HSE06-D3(BJ) single point of a molecule in the DFT code, with a search for lower electronic states, 2 runs (2 atoms): 13 s each on 8 vCPUs (AMD EPYC).", "ωB97M-V single point of a molecule in the DFT code, with a search for lower electronic states, 2 runs (2 atoms): 33 s each on 8 vCPUs (AMD EPYC).", "rev-vdW-DF2 single point, with a search for lower electronic states (105 atoms): 67 s on 16 vCPUs (AMD EPYC).", "optB88-vdW single point, with a search for lower electronic states (105 atoms): 68 s on 16 vCPUs (AMD EPYC).", "HSE06-D3(BJ) single point, with a search for lower electronic states (105 atoms): 15 s on one H100.", "ωB97M-V single point, with a search for lower electronic states (105 atoms): 30 s on one H100.", "rev-vdW-DF2 single points on 4 structures in the DFT code, with a search for lower electronic states (107 atoms): 181 s on 16 vCPUs (AMD EPYC).", "optB88-vdW single points on 4 structures in the DFT code, with a search for lower electronic states (107 atoms): 181 s on 16 vCPUs (AMD EPYC).", "HSE06-D3(BJ) single points on 4 structures in the DFT code, with a search for lower electronic states (107 atoms): 679 s on 16 vCPUs (AMD EPYC).", "ωB97M-V single points on 4 structures in the DFT code, with a search for lower electronic states (107 atoms): 2,789 s on 16 vCPUs (AMD EPYC).", "rev-vdW-DF2 single points on 3 structures in the DFT code, with a search for lower electronic states (107 atoms): 360 s on 16 vCPUs (Intel Xeon).", "optB88-vdW single points on 3 structures in the DFT code, with a search for lower electronic states (107 atoms): 417 s on 16 vCPUs (Intel Xeon).", "HSE06-D3(BJ) single points on 3 structures in the DFT code, with a search for lower electronic states (107 atoms): 41 s on one H100.", "ωB97M-V single points on 3 structures in the DFT code, with a search for lower electronic states (107 atoms): 94 s on one H100.", "r²SCAN+rVV10 force constants by finite differences in the DFT code, 7 runs (105 to 107 atoms): 58 to 930 s each on 16 vCPUs (AMD EPYC, Intel Xeon).", "r²SCAN+rVV10 force constants by finite differences in the DFT code, 2 runs (2 atoms): 23 to 33 s each on 8 vCPUs (AMD EPYC)."]}